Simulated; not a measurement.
{"step": "N2O* → N2* + O*", "covered_by": "O*, 10 in the cell, or 9.8 a nm²", "face": "Ru(0001)", "about": "Part of a network of reactions for the thermal atomic layer deposition of Ru on itself. The slab was cut from the crystal at rev-vdW-DF2's lattice (a = 2.711, c = 4.276 Å), and is 6.4 Å thick, with its lowest 50% of atoms held. In rev-vdW-DF2's tests of this slab with Cl, CO and an adatom, a finer k-mesh than the energies' moved an energy of adsorption by up to 0.01 eV (0.5%), a wider cell (where the site was the same) by 0.01 eV (0.6%), and more held layers by 0.07 eV (3.3%), where the percentages are of those energies' mean size.", "method": "Plane-wave PAW DFT in our DFT code. rev-vdW-DF2 made the structures and vibrations, from starts that learned potentials proposed, and r²SCAN+rVV10, optB88-vdW and RPBE are single points on those structures. optB88-vdW is close kin to rev-vdW-DF2, so their agreement shows little. RPBE has no dispersion, so it binds large fragments too weakly, to the slab and to each other. A star marks what is adsorbed. Energies are electronic, with no zero-point energy unless they say so. PET-MAD ran with D3 dispersion. The slab is Ru64, with its lowest 32 atoms held, in a cell of 1.02 nm² by 22.5 Å, with a dipole correction. Its k-mesh is 2×2 shifted for structures and 3×3 shifted for energies, which are extrapolated from a Gaussian smearing of 0.2 eV. Each energy had a search for lower electronic states. rev-vdW-DF2's also tested for a magnet, and the other methods have spin only where it found one. In a bond or a structure the slab's atoms are marked (s) and the layer's (l), and z is from the slab's highest atom under the layer alone. Atoms count as bonded within 1.22 times the sum of their covalent radii plus 0.1 Å, and hollows of different stacking aren't told apart. Wavenumbers are with the slab held still, so by the reduced mass the stretch of a bond to one of its atoms is too low, by up to about half where that atom is much the lighter. The layer is held still too, so the stretch of a heavy atom's bond to one of its light atoms can be several times too low. The layer's copies are spectators, and whatever the equation names is added to them. Every structure has that same count, which stay whole on the slab but are arranged anew, and its energy is taken against the layer alone, as its own search arranged it, which needn't be the lowest way. What is added can squeeze the spectators into the rest of a small cell, which can cost more than on a wide face at this coverage. Only a metal atom that is added, bare or in a complex, may bond to spectators, and not if one of its ligands is their like. Any other bond to one counts as another species, and so as another step. Whether such a layer would form, or last at a process's temperature, isn't tested here. Each reactant and product is at its lowest found, in a cell of its own with the whole layer. But N2O* was sought by landing the free molecule, so a lower form may lie behind a barrier. A path may pass through such a form, and the values still count from the given one.", "the_layer_alone_in_rev-vdW-DF2": {"copies_by_their_bonds": {"O to 3 Ru": 10}}, "search": "The learned potential PET-MAD began 18 scans and 40 guesses with the bonds half made, tried tops in 112 further arrangements of the spectators, and refined the lowest. DFT tried 2 of its lowest paths, and a lower one may exist. Moves between sites, of the spectators too, are taken to be faster than the step.", "known_errors": ["Against 15 barriers of small molecules on Ru, Rh, Ir and NiAl, derived from measurements (three are those of functionals that match molecular beams, one of them RPBE), the mean absolute error was 0.41 eV (46% of the mean size) in rev-vdW-DF2, 0.50 (55%) in r²SCAN+rVV10, 0.35 (39%) in optB88-vdW and 0.16 (18%) in RPBE. On average rev-vdW-DF2 put the 7 from the gas 0.56 eV (77%) too low, the 5 splittings on the surface 0.29 eV (31%) too low and the 3 recombinations 0.28 eV (22%) too high. In rev-vdW-DF2, 29 differences between them of over 0.2 eV (0.87 on average) were 58% off, and 86% had the right sign. So rev-vdW-DF2 missed our pass mark (0.2 eV and 25%, with differences under 50% off and 85% right in sign). RPBE met it. Trends between faces are barely tested. No measured case had a halogen, a precursor or a large ligand, or was on Mo or a silicide.", "That check is of clean faces. Among spectators only two values were checked, water's binding among O on Ru and CO's barrier to burning among O on Rh (with 0.44 of a layer, against the measured 0.5), and the mean absolute error was 0.18 eV (20% of the mean size) in rev-vdW-DF2, 0.33 (37%) in r²SCAN+rVV10, 0.18 (21%) in optB88-vdW and 0.27 (30%) in RPBE. These are too few for a pass.", "A lower arrangement may exist. A fragment that is no step's reactant has seldom had such a start.", "Of 161 random states and tops on covered faces, a search twice as long from another seed found one lower by over 0.1 eV for 29 (18%), by 1.12 eV at most, and only a higher one for 25. It found one for 1 of the 2 that had none.", "In 14 random cases with no spin in the narrower cells, VASP's r²SCAN+rVV10 gave the saddles' heights over their two ends within 0.008 eV of this program's on average (1.0% of their mean size), and 0.04 eV at worst."], "outcome": "The top is a saddle that was converged on DFT's forces, with a negative curvature along its mode. DFT relaxations from its two sides gave the structures before and after it. Those could stop at 0.05 eV/Å, so either may be a shelf and no true minimum.", "top_above_the_reactants_eV": {"covered": {"rev-vdW-DF2": 0.42, "r²SCAN+rVV10": 0.5, "optB88-vdW": 0.37, "RPBE": 0.72, "range": "0.35 eV, 70% of their mean size (0.13 eV without RPBE)"}, "clean": {"rev-vdW-DF2": 0.04, "r²SCAN+rVV10": 0.02, "optB88-vdW": 0.04, "RPBE": 0.08}}, "top_above_the_free_molecule_eV": {"covered": {"rev-vdW-DF2": -0.3, "r²SCAN+rVV10": -0.39, "optB88-vdW": -0.35, "RPBE": 0.65, "range": "1.04 eV, 246% of their mean size (0.09 eV without RPBE)", "signs": "differ, but only by RPBE's"}, "clean": {"rev-vdW-DF2": -1.21, "r²SCAN+rVV10": -1.44, "optB88-vdW": -1.17, "RPBE": -0.12}}, "top_above_the_products_eV": {"covered": {"rev-vdW-DF2": 2.64, "r²SCAN+rVV10": 2.9, "optB88-vdW": 2.66, "RPBE": 2.69, "range": "0.26 eV, 10% of their mean size (0.26 eV without RPBE)"}, "clean": {"rev-vdW-DF2": 2.87, "r²SCAN+rVV10": 3.02, "optB88-vdW": 2.99, "RPBE": 3.12}}, "reaction_energy_eV": {"covered": {"rev-vdW-DF2": -2.23, "r²SCAN+rVV10": -2.4, "optB88-vdW": -2.29, "RPBE": -1.96, "range": "0.44 eV, 20% of their mean size (0.17 eV without RPBE)", "signs": "agree"}, "clean": {"rev-vdW-DF2": -2.83, "r²SCAN+rVV10": -2.99, "optB88-vdW": -2.95, "RPBE": -3.04}}, "rise_of_the_top_from_the_clean_face_eV": {"rev-vdW-DF2": 0.91, "r²SCAN+rVV10": 1.05, "optB88-vdW": 0.82, "RPBE": 0.78, "range": "0.27 eV, 30% of their mean size (0.23 eV without RPBE)", "signs": "agree"}, "entrance": "PET-MAD pressed the molecule through the layer onto the slab and lifted it off in several ways, and DFT relaxed only the highest point of the lowest one or two, with the height of its centre held and springs that keep its bonds from stretching far, which can raise it. A point whose layer then moved by over 0.8 Å is passed over, so the easiest way in may be lower. It lay 2.7 Å from the slab, and at -0.08 eV against the free molecule in rev-vdW-DF2. So no clear barrier over the gas was seen, but the potential may hide one further in.", "rates": {"about": "By transition-state theory, at kT/h over the highest in free energy of the top and the two sides, with no tunnelling, diffusion or count of equivalent paths. Where two fragments meet, a constant is per site, and is to be multiplied by both coverages. The adsorbate's atoms vibrate harmonically on a rigid slab, with imaginary modes and those under 50 cm⁻¹ raised to that, which understates the entropy of what is loosely bound. They leave out the layer's own vibrations and the entropy of its arrangements.", "°C": [200, 300, 400], "forward": {"rev-vdW-DF2_zero_point_change_to_the_top_eV": -0.09, "rev-vdW-DF2_prefactor_over_the_top_at_300_°C_per_s": "6.8e+11", "log10_rate_constant_per_s": {"rev-vdW-DF2": [8.3, 8.9, 9.4], "r²SCAN+rVV10": [7.4, 8.2, 8.8], "optB88-vdW": [8.7, 9.3, 9.7], "RPBE": [5.0, 6.2, 7.1], "range": [3.7, 3.1, 2.6], "range_without_RPBE": [1.3, 1.1, 0.9]}}, "backward": {"rev-vdW-DF2_zero_point_change_to_the_top_eV": -0.04, "rev-vdW-DF2_prefactor_over_the_top_at_300_°C_per_s": "2.3e+12", "log10_rate_constant_per_s": {"rev-vdW-DF2": [-15.4, -10.5, -7.1], "r²SCAN+rVV10": [-18.1, -12.8, -9.0], "optB88-vdW": [-15.6, -10.7, -7.3], "RPBE": [-15.9, -10.9, -7.5], "range": [2.7, 2.3, 1.9], "range_without_RPBE": [2.7, 2.3, 1.9]}}, "from_the_gas": {"about": "Of an ideal gas that is trapped at every collision, and then either leaves or takes this step, on 15 sites a nm². It assumes a free way to where the path begins, which may be a ready hole in the layer, so the real chance may be orders of magnitude lower.", "collisions_per_site_and_s_at_10_Pa": [12000.0, 11000.0, 10000.0], "log10_chance_per_collision_if_the_way_in_is_free": {"rev-vdW-DF2": [-0.4, -0.7, -1.0], "r²SCAN+rVV10": [-0.1, -0.2, -0.5], "optB88-vdW": [-0.1, -0.4, -0.7], "RPBE": [-10.2, -9.0, -8.1], "range": [10.1, 8.8, 7.6], "range_without_RPBE": [0.3, 0.5, 0.5]}}}, "in_rev-vdW-DF2": {"apart": {"N2O*": "N to 1 Ru", "N2*": "N to 1 Ru", "O*": "O to 3 Ru"}, "along_the_path": {"before": {"eV_against_the_top_on_the_structures_mesh": -0.01, "parting_N2–O3_Å": 1.37, "bonded": "N to 1 Ru; O to 1 Ru"}, "top": {"eV_against_the_top_on_the_structures_mesh": 0.0, "parting_N2–O3_Å": 1.48, "bonded": "N to 1 Ru; O to 1 Ru"}, "after": {"eV_against_the_top_on_the_structures_mesh": -1.6, "parting_N2–O3_Å": 3.15, "bonded": "N to 1 Ru; O to 1 Ru"}}, "at_the_top": {"bonds_to_the_slab_Å": {"N1–Ru(s)": [1.96], "O3–Ru(s)": [1.95]}, "own_bonds_Å": {"N1–N2": 1.19, "N2–O3": 1.48}, "bader_charge_e": -0.68, "bader_charges_e": {"N1": -0.3, "N2": 0.16, "O3": -0.54}, "work_function_eV": {"the_layer_alone": 6.38, "with_it": 6.75}, "wavenumbers_cm-1": "412i 116 170 183 343 381 462 610 1605", "to_the_nearest_spectators_Å": ["O3–O(l) 3.11", "O3–O(l) 3.18", "N1–O(l) 3.18"], "structure_Å": "N1 0.00 0.00 1.85; N2 0.96 0.01 2.54; O3 2.27 0.05 1.85; Ru(s) -0.34 0.02 -0.08; Ru(s) 2.32 0.03 -0.10; O(l) 2.33 3.08 1.15; O(l) 4.92 -1.54 1.14; O(l) -0.38 3.08 1.16"}}, "doubts": ["Some of these results are doubtful; see the notes after them."], "notes_on_the_results": {"doubts": ["In rev-vdW-DF2 2 of 5 starts of N2O* on the clean face didn't stay as they were. The lowest of those became N2* + O*, 2.79 eV below the given state, which may be short-lived."]}, "run_times": ["a search for a fragment's layers with the learned potential PET-MAD (82 atoms): 707 s on 16 vCPUs (AMD EPYC).", "anneals by molecular dynamics, and relaxations with a learned potential, and not DFT (74 atoms): 107 s on one shared H100.", "relaxations with a learned potential, and not DFT (74 atoms): 1 s on one shared H100.", "rev-vdW-DF2 relaxation of a slab in our DFT code, 4 runs (74 atoms): 36 to 42 s each on 16 vCPUs (AMD EPYC).", "rev-vdW-DF2 single point on a slab in our DFT code, with a search for lower electronic states, 3 runs (74 to 77 atoms): 18 to 817 s each on 16 vCPUs (AMD EPYC, Intel Xeon).", "a search for a fragment's poses with the learned potential PET-MAD (67 atoms): 562 s on 16 vCPUs (AMD EPYC).", "a search for a step's saddles with the learned potential PET-MAD, 2 runs (67 to 77 atoms): 1,170 to 1,314 s each on 16 vCPUs (AMD EPYC).", "a search for a fragment's poses among spectators with the learned potential PET-MAD (77 atoms): 368 s on 16 vCPUs (Intel Xeon).", "rev-vdW-DF2 search for a saddle and its ends in our DFT code, with the learned potential PET-MAD choosing the steps (77 atoms): 515 s on 16 vCPUs (AMD EPYC).", "r²SCAN+rVV10 single point on a slab in our DFT code, with a search for lower electronic states, 2 runs (74 to 77 atoms): 125 to 275 s each on 16 vCPUs (AMD EPYC, Intel Xeon).", "optB88-vdW single point on a slab in our DFT code, with a search for lower electronic states, 2 runs (74 to 77 atoms): 40 to 71 s each on 16 vCPUs (AMD EPYC, Intel Xeon).", "RPBE single point on a slab in our DFT code, with a search for lower electronic states, 2 runs (74 to 77 atoms): 33 to 41 s each on 16 vCPUs (AMD EPYC).", "rev-vdW-DF2 force constants of an adsorbate by finite differences in our DFT code (77 atoms): 443 s on 16 vCPUs (Intel Xeon)."]}